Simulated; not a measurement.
{"formula": "Tl3CrSb2Se6", "space_group": "C2/m", "property": "electric field gradients and quadrupole couplings", "method": {"name": "r²SCAN+rVV10", "program": "dft", "known_error": "In our tests on 74 crystals, none a known magnet or with a U, 83 quadrupole couplings lay typically 10% from the measured ones, but small ones can be far off, and in four salts with nearly degenerate d orbitals Fe's Mössbauer splittings were mostly 1.6 to 3 times too large."}, "notes": ["The gradients are for atoms at rest. Vzz is the tensor's principal value of largest size. A coupling is the size of eQVzz/h, for the isotope's tabulated quadrupole moment Q (Stone, IAEA, INDC(NDS)-0833, 2021). A site's number counts its element's sites in the structure's order.", "Spin–orbit coupling is left out, which can move the gradients at and beside Tl and Sb. In our tests it moved some heavy elements' by next to nothing, and Bi's in Bi₂Se₃ by over half.", "We haven't compared a gradient at Tl1 and Tl2 with measurement, so the known error doesn't cover it.", "The gradients are those of the magnetic state, whose order, uneven filling of the orbitals or slight distortion can give a site a gradient or an asymmetry that the structure's symmetry forbids. Where it makes a site's atoms differ, the largest is given. An NQR line leaves out the hyperfine field of that order, which would split it.", "The remaining notes are on the crystal's structure and ground state.", "r²SCAN+rVV10 can choose the wrong magnetic order, or give one to a crystal that really has none."], "caution": "The crystal's structure or ground state is in some doubt; see the notes after the results.", "values": {"sites": {"Tl1": {"Vzz_1e21_V_per_m2": -13.0, "asymmetry": 0.53}, "Tl2": {"Vzz_1e21_V_per_m2": -10.2, "asymmetry": 0.17}, "Cr": {"Vzz_1e21_V_per_m2": 1.01, "asymmetry": 0.22, "isotope": "53Cr", "quadrupole_coupling_size_MHz": 3.66, "highest_NQR_line_MHz": 1.85}, "Sb": {"Vzz_1e21_V_per_m2": 1.33, "asymmetry": 0.23, "Vzz_axis": "at 53° to its shortest bond (to Se)", "isotope": "121Sb", "quadrupole_coupling_size_MHz": 17.4, "highest_NQR_line_MHz": 5.18}, "Se1": {"Vzz_1e21_V_per_m2": -4.97, "asymmetry": 0.5}, "Se2": {"Vzz_1e21_V_per_m2": -7.27, "asymmetry": 0.18}}}, "structure": {"cell": {"a": 6.983, "b": 12.028, "c": 7.899, "beta": 106.85}, "sites": [["Tl", "2a", 0, 0, 0], ["Tl", "4g", 0, 0.324, 0], ["Cr", "2d", 0, 0.5, 0.5], ["Sb", "4h", 0, 0.1666, 0.5], ["Se", "4i", 0.266, 0, 0.7067], ["Se", "8j", 0.216, 0.3481, 0.6969]], "relaxed_in": "r²SCAN+rVV10", "starting_structure": "a calculated one from the Alexandria database"}, "ground_state": {"method": "r²SCAN+rVV10", "program": "dft", "energy_above_hull_meV_per_atom": 20, "magnetic_order": "ferromagnetic", "kind_of_order_is_decided_in_this_method": false}, "notes_on_the_results": {"notes": ["By Löwdin's projections, Sb's p orbital along the axis of Vzz holds 0.80 electrons, and the two across it 0.81 each on average. These counts move charge from anions to cations, so they compare only between sites with like neighbours, and to about 0.03 electron. In our tests an imbalance of under 0.2 electron followed the gradient poorly.", "The remaining notes are on the crystal's structure and ground state.", "The magnetic order is undecided, since the lowest states are too close to rank with confidence.", "The gap depends on the order: in r²SCAN+rVV10 and on the same k-points, another state, with opposed spins and no net moment, has a gap that is 0.47 eV wider.", "Calculated moments can open a gap as narrow as this crystal's in one that is really a metal, as r²SCAN's do in TaSe₂, though a real gap may also be wider."]}, "run_times": {"this_property": ["r²SCAN+rVV10 single point with electric field gradients (12 atoms, 160 k-points, spin-polarised): 45 s on 16 vCPUs (Intel Xeon).", "r²SCAN+rVV10 single point (12 atoms, 160 k-points, spin-polarised): 58 s on 16 vCPUs (Intel Xeon).", "Together these used 27 vCPU-minutes."]}}